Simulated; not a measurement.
{"property": "how strain changes a hop's barrier", "host": "quartz-type GeO2", "formula": "GeO2", "defect": "an interstitial Ru", "symbol": "Ru_i", "method": "Plane-wave PAW DFT, in a supercell of 126 sites with one k-point away from Γ, Gaussian smearing of 0.01 eV and no symmetry, at 0 K and without vibrations, dispersion or spin–orbit coupling. The starts are the lowest form and the highest saddle of the lowest path for long-range travel that a search with elastic bands had found in r²SCAN, without strain and with an older build. r²SCAN relaxed the atoms to 0.005 eV/Å without strain, and to 0.01 at each strain of the series. The saddle, to twice those forces, came from a minimum-mode search that tested its curvature and order once but not its ends, and was mostly followed by relaxations across that mode and our own Newton steps along it. HSE06, PBEsol and DD-r²SCAN each moved the atoms again, without strain. Each method has its own lattice and elastic constants, and its cutoff's middle is 570 eV in r²SCAN, 510 eV in HSE06, 510 eV in PBEsol and 570 eV in DD-r²SCAN. DD-r²SCAN is a dielectric-dependent global hybrid on r²SCAN, whose 33.9% of exact exchange is the inverse of r²SCAN's optical permittivity. Each relaxed cell was searched for lower electronic states, with an open shell's net spin held. A strained one starts from the unstrained structure and magnetic order, so another form may come lower under strain. Dipoles come from the stress less the perfect supercell's, averaged over the defect's own symmetry. Charged formation energies have Kumagai and Oba's correction, with r²SCAN's static permittivity and its slope in the strain. Their dipoles take the band edge's own slope, in place of the program's estimated offset. A barrier is a plain difference of energies.", "known_error": "This kind missed its check against measurements. The main methods missed five measured migration volumes, all small, by 93% of their mean size on average. Only one was in a host with a gap, germanium, where r²SCAN has the right sign but over twice the size. No saddle's anisotropy was checked. A migration volume can depend on the supercell's size, mostly in oxides and Ge. In r²SCAN a larger supercell changed 13 of 77 migration volumes by over 10% and 0.5 Å³, with a median of 19% among those. Ten of them were among the 32 in oxides, and two among the five in Ge.", "definitions": "Strain and stress are positive in tension. The conventional cell's a lies along x and its b in the plane of x and y, and tensors are listed as xx, yy, zz, yz, xz and xy. The elastic dipole is minus the formation energy's slope in the strain, with the atoms' chemical potentials fixed. The relaxation volume is that energy's slope in the pressure, where 1 Å³ is 6.24 meV/GPa. It's the crystal's change of volume at a fixed number of sites. An atom's listed neighbours are only its nearest, and may leave out bonds that are over about a tenth longer. A charged defect's values depend on where its electrons go, and have the Fermi level tied to the valence band's top unless they name the conduction band. Where a strain splits either edge, dipoles and slopes take its mean. The barrier is the saddle's energy over the lowest form's, which needn't lie beside it, and leaves out the defect's formation. The migration dipole is the saddle's less the mean over the lowest form's orientations, and a positive migration volume means that pressure raises the barrier. Under biaxial strain the crystal is a film on the named plane with a free face, and under uniaxial stress a bar along the named direction with free sides, both by linear elasticity. Slopes are for the printed orientation under each equivalent plane or direction. The series takes at each sign the one that lowers the energy most, as if the defect could turn, and does so for the form and the saddle separately, so it gives the easiest copy of this hop, which needn't be enough for long-range travel. The barrier's slopes hold only while a strain splits the lowest form's orientations by less than kT.", "notes": ["This charge needn't be the stable one at a given Fermi level.", "Without strain, one such path runs only along one line, or any equivalent one, and the search found none as low that spreads further.", "All the methods share a supercell and k-point that needn't have the host's symmetry. Where an unpaired electron has nearly equal orbitals to choose from, that can pick one or turn the dipole.", "PBEsol has no value for the saddle, since an atom moved 0.47 Å from r²SCAN's structure.", "DD-r²SCAN has no value for the saddle, since its run didn't finish."], "host_crystal": {"space_group": "P3_121", "a_b_c_Å": {"r²SCAN": [4.987, 4.987, 5.675], "HSE06": [5.066, 5.066, 5.698], "PBEsol": [4.989, 4.989, 5.691], "DD-r²SCAN": [4.996, 4.996, 5.633]}, "volume_per_atom_Å3": {"r²SCAN": 13.58, "HSE06": 14.07, "PBEsol": 13.63, "DD-r²SCAN": 13.53}, "bulk_modulus_GPa": {"r²SCAN": 40, "HSE06": 37, "PBEsol": 36, "DD-r²SCAN": 39}, "elastic_constants_in_r²SCAN_GPa": {"C11": 62, "C12": 24, "C13": 25, "C33": 111, "C44": 34, "C66": 19}, "band_gap_eV": {"r²SCAN": 4.22, "HSE06": 5.51, "PBEsol": 3.38, "DD-r²SCAN": 7.84}, "gap_under_pressure_meV_per_GPa": {"r²SCAN": 41.7, "HSE06": 56.0, "PBEsol": 31.1, "DD-r²SCAN": 51.3}}, "lowest_form": {"charge": 1, "net_spin_μB": 3, "structure_in_r²SCAN": {"point_group_within_0.04_Å": "2", "in_words": "One Ru lies between the sites, with 2 O at 2.19 Å, 2 O at 2.61 Å and 2 Ge at 2.82 Å. The host's other largest moves are O by 0.40 Å and O by 0.40 Å. The largest moments, in μB, are 2.60 on Ru.", "nearest_atoms_Å": ["Ru 0.00 0.00 0.00", "O -1.65 1.36 0.47", "O 2.00 -0.76 -0.48", "O -1.50 -1.64 1.36", "O -0.67 -2.12 -1.37", "Ge -2.51 0.80 -1.00", "Ge 1.94 -1.78 0.99"]}, "Bader_charges_and_volumes_in_r²SCAN": "Ru +0.76 e and 18.3 Å³; the perfect host's Ge +2.56 e and 7.6 Å³; the perfect host's O -1.28 e and 16.6 Å³", "elastic_dipole_eV": {"r²SCAN": [5.0, 1.1, 3.2, 0.6, -1.0, -3.4], "HSE06": [4.0, 0.3, 2.1, 0.3, -0.3, -3.0], "PBEsol": [2.3, 1.6, 4.5, 0.7, -2.9, -2.0], "DD-r²SCAN": [5.6, 0.9, 2.8, 0.3, -0.4, -3.8]}, "relaxation_volume_Å3": {"r²SCAN": 12.3, "HSE06": 9.2, "PBEsol": 10.4, "DD-r²SCAN": 13.2}, "relaxation_volume_with_the_Fermi_level_at_the_conduction_band_Å3": {"r²SCAN": 19.0, "HSE06": 18.2, "PBEsol": 15.4, "DD-r²SCAN": 21.4}}, "saddle": {"charge": 1, "net_spin_μB": 3, "structure_in_r²SCAN": {"point_group_within_0.04_Å": "1", "in_words": "One Ru lies between the sites, with 4 O at 2.22 to 2.27 Å and 3 Ge at 2.87 to 2.92 Å. The host's other largest moves are Ge by 0.43 Å, Ge by 0.40 Å, O by 0.32 Å and O by 0.31 Å. The largest moments, in μB, are 2.63 on Ru.", "nearest_atoms_Å": ["Ru 0.00 0.00 0.00", "O -1.96 -0.91 0.51", "O 0.23 -2.17 -0.49", "O 1.32 1.29 1.32", "O 0.52 1.77 -1.31", "Ge -1.19 1.82 -1.87", "Ge 1.48 2.50 0.01", "Ge -1.43 -2.54 0.03"]}, "Bader_charges_and_volumes_in_r²SCAN": "Ru +0.77 e and 19.9 Å³", "elastic_dipole_eV": {"r²SCAN": [3.9, 6.6, 3.3, -0.3, 0.6, 2.5], "HSE06": [3.6, 5.4, 2.8, -0.6, 0.2, 2.2]}, "relaxation_volume_Å3": {"r²SCAN": 19.7, "HSE06": 18.1}, "relaxation_volume_with_the_Fermi_level_at_the_conduction_band_Å3": {"r²SCAN": 26.4, "HSE06": 27.1}}, "hop": {"largest_moves_between_its_ends": "Ru by (-1.3, 0.8, 1.9) Å", "barrier_eV": {"r²SCAN": 0.22, "HSE06": 0.13}, "migration_dipole_eV": {"r²SCAN": [0.9, 3.5, 0.1, -0.3, 0.6, 2.5], "HSE06": [1.5, 3.3, 0.7, -0.6, 0.2, 2.2]}, "migration_volume_Å3": {"r²SCAN": 7.4, "HSE06": 9.0}, "slopes_of_the_barrier": {"meV_per_%_of_biaxial_strain": {"(0 0 1)": {"r²SCAN": -44, "HSE06": -45}}, "meV_per_%_of_strain_under_uniaxial_stress": {"[1 0 0]": {"r²SCAN": 3, "HSE06": -5}, "[1 1 0]": {"r²SCAN": -53, "HSE06": -46}, "[0 1 0]": {"r²SCAN": 6, "HSE06": 1}}}, "classical_rates_with_an_assumed_prefactor_of_1e13_per_s": {"at_400_°C": "A method's barrier is under 3 kT, so such a rate doesn't apply."}}, "agreement_of_the_methods": "Each of the defect's volumes and slopes has 2 to 4 methods. Of the 7 that aren't close to zero, they agree on every sign, and their range is a median 12% of the largest size.", "series_in_r²SCAN": {"hydrostatic_pressure": {"volume_change_%": [-1.5, 0.0, 1.5], "pressure_GPa": [0.62, 0.0, -0.58], "lowest_form": {"mean_distance_from_Ru_to_its_2_nearest_O_Å": [2.186, 2.191, 2.197]}, "saddle": {"mean_distance_from_Ru_to_its_4_nearest_O_Å": [2.243, 2.247, 2.251]}, "barrier_eV": [0.243, 0.216, 0.188]}, "biaxial_strain_on_(0 0 1)": {"strain_%": [-2.0, -1.0, 0.0, 1.0, 2.0], "stress_GPa": [-1.6, -0.77, 0.0, 0.72, 1.4], "volume_change_per_unit_strain": 1.54, "lowest_form": {"mean_distance_from_Ru_to_its_2_nearest_O_Å": [2.177, 2.183, 2.191, 2.199, 2.2]}, "saddle": {"mean_distance_from_Ru_to_its_4_nearest_O_Å": [2.239, 2.243, 2.247, 2.251, 2.254]}, "barrier_eV": [0.301, 0.259, 0.216, 0.172, 0.125]}, "uniaxial_stress_along_[1 0 0]_unless_another_is_named": {"strain_%": [-1.0, 0.0, 1.0], "stress_GPa": [-0.51, 0.0, 0.51], "volume_change_per_unit_strain": 0.52, "lowest_form": {"direction": ["[1 1 0]", null, "[1 0 0]"], "mean_distance_from_Ru_to_its_2_nearest_O_Å": [2.195, 2.191, 2.196]}, "saddle": {"direction": ["[0 1 0]", null, "[1 1 0]"], "mean_distance_from_Ru_to_its_4_nearest_O_Å": [2.248, 2.247, 2.253]}, "barrier_eV": [0.263, 0.216, 0.192]}}, "run_times": ["r²SCAN relaxation and search for lower states of the perfect supercell, in the DFT code (126 atoms): 163 s on 8 vCPUs (AMD EPYC).", "r²SCAN relaxation and search for lower states, in the DFT code (127 atoms): 291 s on 8 vCPUs (AMD EPYC 9755).", "r²SCAN relaxations and searches for lower states under strain of the perfect supercell, in the DFT code, 5 runs (126 atoms): 282 to 510 s each on 8 vCPUs (AMD EPYC).", "r²SCAN relaxations and searches for lower states under strain, in the DFT code (127 atoms): 1,948 s on 8 vCPUs (AMD EPYC 9755).", "r²SCAN saddle search and search for lower states, in the DFT code (127 atoms): 2,056 s on 8 vCPUs (AMD EPYC 9755).", "r²SCAN saddle searches and searches for lower states under strain, in the DFT code (127 atoms): 2,594 s on 8 vCPUs (AMD EPYC 9755).", "HSE06 relaxation and search for lower states of the perfect supercell, in the DFT code (126 atoms): 28 s on one H200.", "HSE06 relaxation and search for lower states, in the DFT code (127 atoms): 32 s on one H100.", "HSE06 saddle search and search for lower states, in the DFT code (127 atoms): 84 s on one H100.", "PBEsol relaxation and search for lower states of the perfect supercell, in the DFT code (126 atoms): 83 s on 8 vCPUs (AMD EPYC).", "PBEsol relaxation and search for lower states, in the DFT code (127 atoms): 243 s on 8 vCPUs (AMD EPYC 9755).", "PBEsol saddle search and search for lower states, in the DFT code (127 atoms): 1,608 s on 8 vCPUs (AMD EPYC 9755).", "DD-r²SCAN relaxation and search for lower states of the perfect supercell, in the DFT code (126 atoms): 34 s on one H200.", "DD-r²SCAN relaxation and search for lower states, in the DFT code (127 atoms): 70 s on one H100.", "DD-r²SCAN saddle search and search for lower states, in the DFT code, 2 runs (127 atoms): 772 to 774 s each on one H100."]}